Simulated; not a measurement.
{"formula": "Bi2Se3", "space_group": "R-3m", "property": "a dopant's or impurity's charge states, levels and formation energy", "of": {"defect": "Pd on Bi's site"}, "series": ["Guests on Bi's site in Bi2Se3 (R-3m)", "Pd on Bi's site in different crystals"], "results": {"r²SCAN+rVV10": {"method": {"name": "r²SCAN+rVV10 supercell at one k-point, searched from several starting structures in PBEsol, corrected for its size, and set against HSE06's band edges, with the energies of the states that are stable or nearly so from a larger supercell of 95 atoms at four k-points", "program": "VASP 6.6.1 for the supercells and the alignment of the band edges, and our DFT code for the host's permittivities, gap in HSE06 and competing phases, with our own scripts for the search, the relaxations and the size correction", "known_error": "As it's run here, against 33 measured levels of 4d and 5d metals on a site (21 in Si or Ge), this method was 0.18 eV off on average, or 14% of the gap (35% at worst), and mostly too high, where guessing mid-gap is 26% off. Any that it didn't find in the gap (5) count as at its edge. That passed our mark. For impurities of all sorts it missed our pass mark in Ge, since it lacked over a fifth of the levels and it often mistook the change from one guest to another: 29 levels were 24% of the gap off on average, and mostly too high. The tests of the method as it's run here weren't blind: the calculation, and our rules for which values count, were refined after results on those cases had been seen, though nothing was fitted to them. Formation energies were checked only for 8 interstitial 3d metals in Si, and were 0.43 eV (16%) from measured ones on average, and mostly too low.", "formation_energies": "They are VASP's, all lowered by 0.01 eV, which is our DFT code's difference from it on single points at a charge of 0, each with its own elements. That is because VASP's PAW files here are lighter."}, "values": {"host_band_gap_in_HSE06_eV": 0.81, "stable_charges": [1, 0, -1], "transition_levels": [{"charges": "+1/0", "above_valence_band_eV": 0.31, "below_conduction_band_eV": 0.5}, {"charges": "0/-1", "above_valence_band_eV": 0.51, "below_conduction_band_eV": 0.3}], "formation_energy_with_fermi_level_at_valence_band_top_eV": {"+1": 0.88, "0": 1.19, "-1": 1.71, "-2": 2.68, "-3": 3.52}, "formation_energy_with_fermi_level_in_mid_gap_eV": 1.19, "growth_for_these_energies": {"favours_the_defect": "most", "chemical_potentials_from_elements_at_0_K_eV": {"Pd": -0.55, "Bi": -0.78}, "in_equilibrium_with": ["solid PdSe₂ (structure by analogy)", "solid PdSe from the Materials Project"]}, "unpaired_electrons": {"+1": 0, "0": 1, "-1": null}, "capture_of_a_carrier": {"check_of_the_relaxation_energy": {"method": "r²SCAN+rVV10 in VASP, on its own structures, corrected for each cell's size", "in_the_first_supercell_at_one_k_point_eV": 0.29, "in_95_atoms_with_four_k_points_eV": 0.28}, "charge_before": 1, "captures": "electron", "zero_phonon_line_eV": 0.5, "relaxation_energy_eV": 0.29, "mean_phonon_energy_meV": 14, "huang_rhys_factor": 21.0, "classical_barrier_to_nonradiative_capture_eV": 0.03, "emission_peak_if_radiative_eV": null, "emission_width_at_300_K_eV": null}}, "bader_charges": {"method": "Bader's partition of r²SCAN+rVV10's density in our DFT code, on VASP's structures and spins, in units of e. They are usually much smaller than formal charges.", "by_the_cell's_charge": {"+1": {"guest": 0.38, "atom_that_it_replaces": 1.11, "nearest_neighbours": [{"element": "Se", "count": 6, "mean_charge": -0.58, "in_the_perfect_crystal": -0.78}]}, "0": {"guest": 0.36, "atom_that_it_replaces": 1.11, "nearest_neighbours": [{"element": "Se", "count": 6, "mean_charge": -0.64, "in_the_perfect_crystal": -0.78}]}, "−1": {"guest": 0.24, "atom_that_it_replaces": 1.11, "nearest_neighbours": [{"element": "Se", "count": 4, "mean_charge": -0.65, "in_the_perfect_crystal": -0.78}]}}}, "second_code": {"method": "Our DFT code repeated the stable states in r²SCAN+rVV10 as single points on VASP's structures and spins, with its own PAW files and its own energies of the elements. It then searched each for a lower electronic state, with the spin free and the atoms held. The structures, the band edges, any change in a larger supercell and any hydrogen-like estimate are taken from the first calculation, so those aren't checked.", "levels_above_valence_band": {"(+1/0)": {"VASP_eV": 0.31, "dft_eV": 0.31, "difference_as_percent_of_the_gap": 0.0}, "(0/−1)": {"VASP_eV": 0.51, "dft_eV": 0.5, "difference_as_percent_of_the_gap": -1.1}}, "formation_energy_from_the_elements_in_mid_gap": {"VASP_eV": 1.43, "dft_eV": 1.42, "difference_as_percent": -0.7}, "search_by_charge": {"+1": "It found no state more than 0.05 eV lower.", "0": "It found no state more than 0.05 eV lower.", "−1": "It found no state more than 0.05 eV lower."}}, "g0w0": {"method": "Our DFT code ran G₀W₀ from r²SCAN, without spin–orbit coupling, on the host's own cell, with a k-mesh of 7×7×3, and on the defect's closed shells, with the supercell's 50 sites and one k-point. A closed shell's quasiparticle gives the level with the atoms held, and our own code corrects that for the cell's size, taking its charge as a point. VASP's energy of the relaxation that follows is added where an electron leaves, and subtracted where one arrives. A level that takes several electrons at once is the mean of its steps. These levels weren't converged in the cell's size or checked against measurements, and a d or f level can depend strongly on the functional from which G₀W₀ starts.", "host's_gap_eV": 0.81, "levels": {"(+1/0)": {"r²SCAN+rVV10's_level_as_percent_of_HSE06's_gap": 39, "G₀W₀'s_level_above_its_valence_band_eV": 0.32, "as_percent_of_its_gap": 40, "steps": [{"from_charge": 1, "to_charge": 0, "G₀W₀'s_level_with_the_atoms_held_eV": 0.67, "r²SCAN+rVV10's_relaxation_energy_eV": 0.29, "change_in_a_larger_supercell_eV": -0.05}]}, "(0/−1)": {"r²SCAN+rVV10's_level_as_percent_of_HSE06's_gap": 63, "G₀W₀'s_level_above_its_valence_band_eV": 0.43, "as_percent_of_its_gap": 54, "steps": [{"from_charge": -1, "to_charge": 0, "G₀W₀'s_level_with_the_atoms_held_eV": 0.09, "r²SCAN+rVV10's_relaxation_energy_eV": 0.32, "change_in_a_larger_supercell_eV": 0.03}]}}}}, "HSE06": {"method": {"name": "HSE06 supercell at one k-point, with the atoms relaxed from where r²SCAN+rVV10 left them after a search in PBEsol, and corrected for its size, with r²SCAN+rVV10's changes of energy in a larger supercell of 95 atoms at four k-points", "program": "Our DFT code, after the semilocal runs in VASP 6.6.1, with our own scripts for the search, the relaxations and the size correction", "known_error": "As it's run here, against 33 measured levels of 4d and 5d metals on a site (21 in Si or Ge), this method was 0.12 eV off on average, or 10% of the gap (32% at worst), and mostly too high, where guessing mid-gap is 26% off. Any that it didn't find in the gap (6) count as at its edge. That passed our mark. For impurities of all sorts it missed our pass mark in Ge, since it lacked over a fifth of the levels and it often mistook the change from one guest to another: 30 levels were 24% of the gap off on average, and mostly too high. The tests of the method as it's run here weren't blind: the calculation, and our rules for which values count, were refined after results on those cases had been seen, though nothing was fitted to them."}, "values": {"host_band_gap_eV": 0.84, "stable_charges": [1, 0, -1], "transition_levels": [{"charges": "+1/0", "above_valence_band_eV": 0.29, "below_conduction_band_eV": 0.54}, {"charges": "0/-1", "above_valence_band_eV": 0.38, "below_conduction_band_eV": 0.46}]}}, "DD-RSH-CAM": {"method": {"name": "DD-RSH-CAM supercell at one k-point, with the atoms relaxed from where r²SCAN+rVV10 left them after a search in PBEsol, and corrected for its size, with r²SCAN+rVV10's changes of energy in a larger supercell of 95 atoms at four k-points", "program": "Our DFT code, after the semilocal runs in VASP 6.6.1, with our own scripts for the search, the relaxations and the size correction", "known_error": "As it's run here, against 31 measured levels of 4d and 5d metals on a site (21 in Si or Ge), this method was 0.17 eV off on average, or 13% of the gap (32% at worst), and mostly too high, where guessing mid-gap is 25% off. Any that it didn't find in the gap (6) count as at its edge. That passed our mark. It gave no value for 2 more. For impurities of all sorts it missed our pass mark in Ge, since it lacked over a fifth of the levels and it often mistook the change from one guest to another: 30 levels were 23% of the gap off on average, and mostly too high. The tests of the method as it's run here weren't blind: the calculation, and our rules for which values count, were refined after results on those cases had been seen, though nothing was fitted to them."}, "values": {"host_band_gap_eV": 0.75, "stable_charges": [1, 0, -1], "transition_levels": [{"charges": "+1/0", "above_valence_band_eV": 0.11, "below_conduction_band_eV": 0.63}, {"charges": "0/-1", "above_valence_band_eV": 0.26, "below_conduction_band_eV": 0.48}], "capture_of_a_carrier": {"check_of_the_relaxation_energy": {"method": "r²SCAN+rVV10 in VASP, on its own structures, corrected for each cell's size", "in_the_first_supercell_at_one_k_point_eV": 0.38, "in_95_atoms_with_four_k_points_eV": 0.32, "note": "If the defect's level is nearly degenerate, those four can hide a real Jahn–Teller distortion, and that cell's value may itself be too low."}, "charge_before": 0, "captures": "electron", "zero_phonon_line_eV": 0.48, "relaxation_energy_eV": 0.46, "mean_phonon_energy_meV": 12, "huang_rhys_factor": 38.3, "classical_barrier_to_nonradiative_capture_eV": 0.0, "emission_peak_if_radiative_eV": null, "emission_width_at_300_K_eV": null}}}}, "formation_energy_from_the_elements_in_mid_gap": {"about": "The guest comes from its element at 0 K, and any atom that it replaces returns to its own, so no compound limits their chemical potentials. The Fermi level is in the middle of HSE06's gap, and each method has its own lowest charge there. The elements have r²SCAN's structures and magnetic orders in each method, but for weak moments and moves worth under 0.05 eV, and any change that r²SCAN found in a larger supercell is added in each. Unless it's noted otherwise, the r²SCAN and rev-vdW-DF2 values are VASP's, shifted by our DFT code's difference from it on single points in r²SCAN. The HSE06 value comes from the same code and supercells as its levels, with no dispersion forces. The rev-vdW-DF2 value comes from single points in VASP on r²SCAN's structures and spins, at each charge within 0.5 eV of the lowest in r²SCAN. HSE06's and rev-vdW-DF2's formation energies haven't been checked against measurements. The charge in mid-gap is 0 in r²SCAN+rVV10, −1 in HSE06, +1 in rev-vdW-DF2. HSE06's value rests on elemental Pd, and a hybrid is poorly suited to a metal with partly filled d bands.", "r²SCAN+rVV10": {"program": "VASP, shifted towards our DFT code", "charge": 0, "energy_eV": 1.42}, "HSE06": {"program": "our DFT code", "charge": -1, "energy_eV": 1.02, "by_charge_with_fermi_level_at_valence_band_top_eV": {"+1": 0.76, "0": 1.06, "−1": 1.44}}, "rev-vdW-DF2": {"program": "VASP, shifted towards our DFT code", "charge": 1, "energy_eV": 1.28}, "agreement": {"on_the_sign": "they agree", "spread_eV": 0.4, "spread_as_percent_of_the_mean_size": 32}}, "explaining_quantities": {"about": "These are for the first supercell, and the charges that came out stable, except those whose energy is only an estimate. Each functional relaxes from the last one's structure, and stops once it's predicted to gain under 8 meV more (16 in r²SCAN, after its first step), so distances may be a few hundredths of an Å off its own minimum, or still the last one's. One k-point can split bonds that should be equal, by as much as 6% for a soft centre in a narrow gap, and so a splitting of that size doesn't show a real distortion. A guest's move off its site may be false too. Orbitals are Kohn–Sham ones at the supercell's one k-point, which misses the band edges, and count from that functional's own valence-band top with no correction for the cell's charge, so they aren't transition levels. The nearest atoms needn't all be bonded.", "host_band_edges_on_r²SCAN+rVV10's_structure_with_the_mean_potentials_aligned": {"r²SCAN+rVV10": {"valence_band_top_eV": 0.0, "conduction_band_bottom_eV": 0.59}, "HSE06": {"valence_band_top_eV": -0.17, "conduction_band_bottom_eV": 0.64}}, "host_static_permittivity_in_r²SCAN_principal_values": [14.5, 81.7, 81.7], "r²SCAN+rVV10": {"moments_and_shares": "within VASP's atomic spheres", "nearest_atoms_of_the_replaced_atom_Å": {"Se": [2.84, 2.85, 2.86, 3.07, 3.07, 3.07]}, "by_charge": {"+1": {"nearest_atoms_Å": {"Se": [2.55, 2.55, 2.55, 2.61, 2.61, 2.61]}, "guest_off_its_site_Å": 0.34, "largest_move_of_a_host_atom_Å": 0.51, "the_cell's_moment_μB": 0, "highest_filled_orbital": {"eV": -0.29, "percent_on_the_guest": 2}, "lowest_empty_orbital": {"eV": 0.4, "percent_on_the_guest": 35}}, "0": {"nearest_atoms_Å": {"Se": [2.54, 2.55, 2.6, 2.61, 2.72, 2.86]}, "guest_off_its_site_Å": 0.3, "largest_move_of_a_host_atom_Å": 0.49, "the_cell's_moment_μB": 1, "moment_on_the_guest_μB": 0.37, "highest_filled_orbital": {"eV": 0.04, "percent_on_the_guest": 34}, "lowest_empty_orbital": {"eV": 0.55, "percent_on_the_guest": 42}}, "-1": {"is_settled": false, "nearest_atoms_Å": {"Se": [2.5, 2.51, 2.55, 2.56, 3.06, 3.3]}, "guest_off_its_site_Å": 0.33, "largest_move_of_a_host_atom_Å": 0.54, "the_cell's_moment_μB": 0, "highest_filled_orbital": {"eV": 0.11, "percent_on_the_guest": 45}, "lowest_empty_orbital": {"eV": 0.88, "percent_on_the_guest": 30}}}}, "HSE06": {"moments_and_shares": "Hirshfeld's and Voronoi's, in our DFT code", "nearest_atoms_of_the_replaced_atom_Å": {"Se": [2.84, 2.84, 2.85, 3.06, 3.06, 3.07]}, "by_charge": {"+1": {"nearest_atoms_Å": {"Se": [2.52, 2.53, 2.53, 2.58, 2.58, 2.59]}, "guest_off_its_site_Å": 0.36, "largest_move_of_a_host_atom_Å": 0.53, "the_cell's_moment_μB": 0, "highest_filled_orbital": {"eV": -0.28, "percent_on_the_guest": 1}, "lowest_empty_orbital": {"eV": 0.84, "percent_on_the_guest": 22}}, "0": {"nearest_atoms_Å": {"Se": [2.52, 2.53, 2.57, 2.58, 2.74, 2.88]}, "guest_off_its_site_Å": 0.31, "largest_move_of_a_host_atom_Å": 0.5, "the_cell's_moment_μB": 1, "moment_on_the_guest_μB": 0.38, "highest_filled_orbital": {"eV": -0.14, "percent_on_the_guest": 17}, "lowest_empty_orbital": {"eV": 0.93, "percent_on_the_guest": 29}}, "-1": {"nearest_atoms_Å": {"Se": [2.5, 2.5, 2.54, 2.55, 3.09, 3.33]}, "guest_off_its_site_Å": 0.32, "largest_move_of_a_host_atom_Å": 0.52, "the_cell's_moment_μB": 0, "highest_filled_orbital": {"eV": -0.11, "percent_on_the_guest": 19}, "lowest_empty_orbital": {"eV": 1.27, "percent_on_the_guest": 12}}}}, "DD-RSH-CAM": {"moments_and_shares": "Hirshfeld's and Voronoi's, in our DFT code", "nearest_atoms_of_the_replaced_atom_Å": {"Se": [2.84, 2.84, 2.85, 3.07, 3.07, 3.07]}, "by_charge": {"+1": {"nearest_atoms_Å": {"Se": [2.53, 2.53, 2.53, 2.59, 2.59, 2.59]}, "guest_off_its_site_Å": 0.36, "largest_move_of_a_host_atom_Å": 0.53, "the_cell's_moment_μB": 0, "highest_filled_orbital": {"eV": -0.32, "percent_on_the_guest": 1}, "lowest_empty_orbital": {"eV": 0.72, "percent_on_the_guest": 21}}, "0": {"nearest_atoms_Å": {"Se": [2.53, 2.53, 2.58, 2.59, 2.74, 2.89]}, "guest_off_its_site_Å": 0.31, "largest_move_of_a_host_atom_Å": 0.5, "the_cell's_moment_μB": 1, "moment_on_the_guest_μB": 0.45, "highest_filled_orbital": {"eV": -0.28, "percent_on_the_guest": 8}, "lowest_empty_orbital": {"eV": 0.82, "percent_on_the_guest": 21}}, "-1": {"nearest_atoms_Å": {"Se": [2.5, 2.5, 2.55, 2.55, 3.08, 3.31]}, "guest_off_its_site_Å": 0.32, "largest_move_of_a_host_atom_Å": 0.53, "the_cell's_moment_μB": 0, "highest_filled_orbital": {"eV": -0.22, "percent_on_the_guest": 12}, "lowest_empty_orbital": {"eV": 1.17, "percent_on_the_guest": 12}}}}}, "structure": {"host": {"relaxed_in": "r²SCAN+rVV10", "relaxed_by": "our DFT code", "cell": {"a": 4.145, "c": 29.28}, "sites": [["Bi", "6c", 0, 0, 0.3994], ["Se", "3a", 0, 0, 0], ["Se", "6c", 0, 0, 0.2143]], "starting_structure": "a measured one from the Crystallography Open Database"}, "defect_in_r²SCAN+rVV10": {"supercell_vectors_Å": [[-10.362, 3.589, 0.0], [-4.145, -4.786, -9.76], [-6.217, -5.982, 9.76]], "the_16_nearest_atoms_from_the_guest_by_charge_Å": {"+1": [["Se", -0.01, 1.98, 1.6], ["Se", -1.72, -1.0, 1.6], ["Se", 1.71, -1.01, 1.6], ["Se", -1.87, 1.07, -1.48], ["Se", 1.87, 1.08, -1.47], ["Se", 0.01, -2.17, -1.45], ["Bi", -2.08, 3.53, 0.33], ["Bi", 2.06, 3.54, 0.33], ["Bi", 4.1, 0.0, 0.34], ["Bi", -4.12, 0.0, 0.34], ["Bi", -2.05, -3.58, 0.34], ["Bi", 2.05, -3.58, 0.34], ["Bi", 2.06, -1.22, -3.53], ["Bi", 0.0, 2.39, -3.55], ["Bi", -2.09, -1.22, -3.53], ["Se", -0.02, 4.77, -1.6]], "0": [["Se", -1.72, -1.02, 1.56], ["Se", 1.72, -1.03, 1.57], ["Se", 1.85, 1.06, -1.48], ["Se", -1.86, 1.05, -1.49], ["Se", -0.01, 2.15, 1.67], ["Se", 0.01, -2.36, -1.62], ["Bi", 2.03, 3.53, 0.32], ["Bi", -2.05, 3.52, 0.33], ["Bi", 4.09, -0.02, 0.3], ["Bi", -4.1, -0.01, 0.3], ["Bi", -2.03, -3.57, 0.28], ["Bi", 2.05, -3.57, 0.28], ["Bi", 2.06, -1.25, -3.55], ["Bi", 0.0, 2.37, -3.57], ["Bi", -2.08, -1.24, -3.57], ["Se", -0.03, 4.76, -1.64]], "-1, not settled": [["Se", -1.7, -0.97, 1.56], ["Se", 1.7, -0.98, 1.56], ["Se", 1.83, 1.08, -1.41], ["Se", -1.83, 1.09, -1.41], ["Se", 0.01, -2.52, -1.73], ["Se", -0.01, 2.6, 2.03], ["Bi", -2.03, -3.5, 0.29], ["Bi", 2.04, -3.51, 0.3], ["Bi", -4.07, 0.05, 0.34], ["Bi", 4.08, 0.03, 0.33], ["Bi", 1.97, 3.58, 0.45], ["Bi", -2.0, 3.58, 0.46], ["Bi", 2.06, -1.2, -3.49], ["Bi", 0.01, 2.4, -3.51], ["Bi", -2.07, -1.19, -3.53], ["Se", -4.15, -2.36, -1.62]]}}}, "notes": {"on all the methods": ["Charges from +1 to −3 were calculated, in a supercell of 50 atoms whose images lie 11.0 Å apart. There, at one mean-value k-point, away from Γ, VASP relaxed 86 defect structures with PBEsol, and then, with r²SCAN+rVV10, the best at each charge that the defect held. A relaxation stops, often at its first step in the second functional, once it is predicted to gain under 4 meV more in the first or 8 meV in the second (16 after its first step), and that gain is counted. One that runs out of steps may have up to 50 meV left. The size correction (after Kumagai and Oba) uses a static permittivity of 15 to 82 by axis. Of the structures in PBEsol, 52 began from random distortions, at charges of +1, 0, −1, −2 and −3, and one of these came to no usable end. Where PBEsol left other forms near the best there, the lowest few were relaxed in r²SCAN+rVV10 too. Last, six in PBEsol began from the best structure of a nearby charge. That stage found no clearly lower state that is counted.", "Only the nearest neighbours are listed, so longer bonds may be left out.", "Every value leaves out spin–orbit coupling, which in r²SCAN+rVV10 narrows the host's gap by 0.55 eV (91%).", "The host was relaxed with its symmetry kept. On a coarser k-mesh that both codes took, VASP's gap with the supercell's PAW files differs from our DFT code's in HSE06 by +0.001 eV (+0.1%), and in DD-RSH-CAM by +0.022 eV (+3.0%).", "DD-RSH-CAM's share of exact exchange comes from the electronic permittivity in r²SCAN, and wasn't made self-consistent. Fitted to the screening in the random-phase approximation on r²SCAN's bands, its inverse range is 1.19 Å⁻¹.", "Spin–orbit coupling closes the host's gap in r²SCAN, or nearly does, and may invert its bands, so that gap's change may understate how far the edges move.", "The search can still miss a lower structure. In 91 settled defects of a random sample, twelve further random starting structures at each charge that they held lowered the least energy at some Fermi level by over 0.1 eV in 11, in r²SCAN's first supercell. The median of those falls was 0.4 eV (17% of the gap), and the largest 1.9 eV. Counting unstable charges too, 27 of 424 states fell by over 0.1 eV. This record's values include no such further random structures.", "To scale any error here, 0.1 eV is 12% of this crystal's gap in HSE06. The tests and other runs of ours that the methods' notes cite mostly used earlier builds of the programs."], "on r²SCAN+rVV10": ["Aligned by the mean electrostatic potential, HSE06's valence-band top lies 0.17 eV below r²SCAN+rVV10's, and its conduction-band bottom 0.05 eV above r²SCAN+rVV10's, whose gap is 0.59 eV with the supercell's settings. Unless it is said below, a deep level stays put while those edges move, so its depth changes by that edge's shift.", "With r²SCAN+rVV10, VASP also relaxed the states that are stable or nearly so in a larger supercell, of 95 atoms whose images lie 14.3 Å apart, and corrected them likewise. That changed their energies by +0.18 eV at +1, +0.13 eV at 0, +0.16 eV at −1, +0.18 eV at −2 and +0.31 eV at −3. In that cell they and the perfect crystal were last relaxed with four k-points in place of one, which by itself changed their energies by up to 0.17 eV. The results include those changes, while the structures and the relaxation that follows a capture are the first cell's. Any other charge takes the change of the nearest one that was repeated. Counting from the valence-band top, the first cell alone gave (+1/0) at 0.37 eV; (0/−1) at 0.48 eV. A still larger cell might move the formation energy by up to as much again, either way.", "At a charge of −1, it has 5 Se at 2.50 to 3.06 Å, where Bi had 6 Se at 2.85 to 3.08 Å (of which 1 Se is now 3.30 Å away), and lies 0.3 Å off the site. At a charge of 0, with one unpaired electron and 68% of the atoms' spin on one Pd and one Se, it has 6 Se at 2.54 to 2.86 Å, where Bi had 6 Se at 2.85 to 3.08 Å, and lies 0.3 Å off the site. At a charge of +1, it has 6 Se at 2.55 to 2.61 Å, where Bi had 6 Se at 2.85 to 3.08 Å, and lies 0.3 Å off the site.", "At a charge of −3 it or the atoms near it can rearrange, but the best such structure that was found misses being stable by 0.19 eV where it comes nearest: it has 3 Se at 2.52 to 2.58 Å and 2 Bi at 2.81 to 2.91 Å, where Bi had 6 Se at 2.85 to 3.08 Å (of which 3 Se are now 3.86 to 3.95 Å away), and lies 1.4 Å off the site.", "At a charge of +1 the defect can capture an electron from the conduction-band bottom, which frees 0.50 eV. The atoms then move, by 3.5 amu^½ Å in mass-weighted distance, and give 0.29 eV to phonons, so the emission peaks at 0.20 eV. Of that relaxation, 0.06 eV is the correction for the cell's size, mostly for the ions' polarisation beyond it. The motion and its forces are only those within the cell. By the forces that set off that motion, the phonons' mean energy is 14 meV, and so the Huang–Rhys factor is 21. That makes the band 0.15 eV wide at half its height in the cold, and 0.29 eV at 300 K. The two states' parabolas cross 0.03 eV up, which is the classical barrier to capture without light. Any error in HSE06's gap passes into these energies. Stiff modes rule the phonons' mean energy, so the Huang–Rhys factor is a lower bound. This isn't the light of a transition within Pd's own d or f shells, which wasn't calculated. By these energies so much of what the capture frees goes to phonons that it would hardly give light, so its peak and width are only for information. In our tests of an earlier version of this method in GaN, emission peaks were 0.15 to 0.9 eV too low, or 4 to 26% of its gap.", "Where Pd has a partly filled d or f shell, its levels are less sure, since r²SCAN misplaces such a shell. The spin isn't settled, since in the first supercell, with two unpaired electrons the charge of −1 lies only about 0.06 eV higher than with none.", "The charge 0 is stable by only 0.10 eV, which is within this method's error, so it may not be stable at all.", "The chemical potentials rest on energies at 0 K in r²SCAN+rVV10, by our DFT code, of the elements, the host and any competing phases, each relaxed within its symmetry and searched for lower magnetic states in small cells. Those phases were picked from lists of known and predicted crystals by earlier calculations and learned potentials' estimates, so one may have been missed. Unmeasured cells that seem to be only the host with a little of the guest weren't counted."], "on HSE06": ["Our DFT code then relaxed the perfect cell and seven of the defect's structures in HSE06, on the same lattice but without dispersion forces. The perfect cell's atoms moved by up to 0.03 Å, which gained 0.04 eV, and the defect's structures were given the same moves beforehand. The valence-band top and the gap of 0.84 eV are HSE06's by our DFT code for the crystal's own cell, whose atoms were relaxed likewise, but on a k-mesh and with its symmetry kept. That widened the gap by 0.03 eV.", "At each structure's end our DFT code searched for a lower electronic state, with the net spin free. The atoms were held in that search, so it can miss a state that is lower only once they have moved. For the states that count it found none more than 0.03 eV lower.", "With r²SCAN+rVV10, VASP also relaxed the states that are stable or nearly so in a larger supercell, of 95 atoms whose images lie 14.3 Å apart, and corrected them likewise. That changed their energies by +0.18 eV at +1, +0.13 eV at 0, +0.16 eV at −1, +0.18 eV at −2 and +0.31 eV at −3. In that cell they and the perfect crystal were last relaxed with four k-points in place of one, which by itself changed their energies by up to 0.17 eV. HSE06 wasn't run in that cell, and its energies at those charges are given the same changes. Any other charge takes the change of the nearest one that was repeated.", "As the Fermi level rises through the gap, the defect's charge goes from +1 to 0, then −1. (+1/0) lies 0.29 eV above the valence-band top and 0.54 eV below the conduction-band bottom. (0/−1) lies 0.38 eV above the valence-band top and 0.46 eV below the conduction-band bottom.", "Counting from the valence-band top, the study from r²SCAN+rVV10's energies, in HSE06's gap of 0.81 eV on r²SCAN's structure, has (+1/0) at 0.31 eV; (0/−1) at 0.51 eV.", "At a charge of −1, it has 5 Se at 2.50 to 3.09 Å, where Bi had 6 Se at 2.84 to 3.07 Å (of which 1 Se is now 3.33 Å away), and lies 0.3 Å off the site. At a charge of 0, with one unpaired electron and 64% of the atoms' spin on one Pd and one Se, it has 6 Se at 2.52 to 2.88 Å, where Bi had 6 Se at 2.84 to 3.07 Å, and lies 0.3 Å off the site. At a charge of +1, it has 6 Se at 2.52 to 2.59 Å, where Bi had 6 Se at 2.84 to 3.07 Å, and lies 0.4 Å off the site.", "At a charge of −3 it can rearrange, but the best such structure that was found misses being stable by 0.24 eV where it comes nearest: it has 3 Se at 2.51 to 2.60 Å and 2 Bi at 2.80 to 2.91 Å, where Bi had 6 Se at 2.84 to 3.07 Å (of which 3 Se are now 3.91 to 3.99 Å away), and lies 1.4 Å off the site.", "The defect's own relaxation in HSE06 gained 0.02 eV at +1, 0.03 eV at 0, 0.03 eV at −1, 0.28 eV at −2 and 0.02 eV at −3.", "At a charge of 0 the defect can capture an electron from the conduction-band bottom, which frees 0.46 eV. The atoms then move, by 6.6 amu^½ Å in mass-weighted distance, and give 0.47 eV to phonons, which is more than that, so it gives off no light. Of that relaxation, 0.08 eV is the correction for the cell's size, mostly for the ions' polarisation beyond it. The motion and its forces are only those within the cell. By the forces that set off that motion, the phonons' mean energy is 12 meV, and so the Huang–Rhys factor is 40. The two states' parabolas cross 0.00 eV up, which is the classical barrier to capture without light. Any error in HSE06's gap passes into these energies. Stiff modes rule the phonons' mean energy, so the Huang–Rhys factor is a lower bound. This isn't the light of a transition within Pd's own d or f shells, which wasn't calculated. This hybrid's light, as it's calculated here, wasn't checked against measurement.", "Where Pd has a partly filled d or f shell, its levels are less sure, since its starting structures and spins come from semilocal functionals, and a hybrid too can misplace such a shell.", "The charge 0 is stable by only 0.05 eV, which is within this method's error, so it may not be stable at all."], "on DD-RSH-CAM": ["Our DFT code then relaxed the perfect cell and seven of the defect's structures in DD-RSH-CAM, on the same lattice but without dispersion forces. The perfect cell's atoms moved by up to 0.01 Å, which gained 0.01 eV, and the defect's structures were given the same moves beforehand. The valence-band top and the gap of 0.75 eV are DD-RSH-CAM's by our DFT code for the crystal's own cell, whose atoms were relaxed likewise, but on a k-mesh and with its symmetry kept. That widened the gap by 0.02 eV. DD-RSH-CAM's share of exact exchange falls from 100% at short range to 6% at long range, which is the inverse of the crystal's electronic permittivity, and is half way between at 0.4 Å.", "At each structure's end our DFT code searched for a lower electronic state, with the net spin free. The atoms were held in that search, so it can miss a state that is lower only once they have moved. For the states that count it found none more than 0.03 eV lower.", "With r²SCAN+rVV10, VASP also relaxed the states that are stable or nearly so in a larger supercell, of 95 atoms whose images lie 14.3 Å apart, and corrected them likewise. That changed their energies by +0.18 eV at +1, +0.13 eV at 0, +0.16 eV at −1, +0.18 eV at −2 and +0.31 eV at −3. In that cell they and the perfect crystal were last relaxed with four k-points in place of one, which by itself changed their energies by up to 0.17 eV. DD-RSH-CAM wasn't run in that cell, and its energies at those charges are given the same changes. Any other charge takes the change of the nearest one that was repeated.", "As the Fermi level rises through the gap, the defect's charge goes from +1 to 0, then −1. (+1/0) lies 0.11 eV above the valence-band top and 0.63 eV below the conduction-band bottom. (0/−1) lies 0.26 eV above the valence-band top and 0.48 eV below the conduction-band bottom.", "Counting from the valence-band top, the study from r²SCAN+rVV10's energies, in HSE06's gap of 0.8 eV, has (+1/0) at 0.31 eV; (0/−1) at 0.51 eV. That puts (+1/0) 0.50 eV and (0/−1) 0.29 eV below HSE06's conduction-band bottom.", "At a charge of −1, it has 5 Se at 2.50 to 3.08 Å, where Bi had 6 Se at 2.85 to 3.08 Å (of which 1 Se is now 3.31 Å away), and lies 0.3 Å off the site. At a charge of 0, with one unpaired electron and 70% of the atoms' spin on one Pd and one Se, it has 6 Se at 2.53 to 2.89 Å, where Bi had 6 Se at 2.85 to 3.08 Å, and lies 0.3 Å off the site. At a charge of +1, it has 6 Se at 2.53 to 2.59 Å, where Bi had 6 Se at 2.85 to 3.08 Å, and lies 0.4 Å off the site.", "At a charge of −3 it can rearrange, but the best such structure that was found misses being stable by 0.30 eV where it comes nearest: it has 3 Se at 2.52 to 2.60 Å and 2 Bi at 2.80 to 2.91 Å, where Bi had 6 Se at 2.85 to 3.08 Å (of which 3 Se are now 3.91 to 3.98 Å away), and lies 1.4 Å off the site.", "The defect's own relaxation in DD-RSH-CAM gained 0.02 eV at +1, 0.02 eV at 0, 0.02 eV at −1, 0.39 eV at −2 and 0.02 eV at −3.", "At a charge of 0 the defect can capture an electron from the conduction-band bottom, which frees 0.48 eV. The atoms then move, by 6.3 amu^½ Å in mass-weighted distance, and give 0.46 eV to phonons, so the emission peaks at 0.03 eV. Of that relaxation, 0.08 eV is the correction for the cell's size, mostly for the ions' polarisation beyond it. The motion and its forces are only those within the cell. By the forces that set off that motion, the phonons' mean energy is 12 meV, and so the Huang–Rhys factor is 38. That makes the band 0.17 eV wide at half its height in the cold, and 0.36 eV at 300 K. The two states' parabolas cross 0.00 eV up, which is the classical barrier to capture without light. Any error in DD-RSH-CAM's gap passes into these energies. Stiff modes rule the phonons' mean energy, so the Huang–Rhys factor is a lower bound. This isn't the light of a transition within Pd's own d or f shells, which wasn't calculated. By these energies so much of what the capture frees goes to phonons that it would hardly give light, so its peak and width are only for information. This hybrid's light, as it's calculated here, wasn't checked against measurement.", "Where Pd has a partly filled d or f shell, its levels are less sure, since its starting structures and spins come from semilocal functionals, and a hybrid too can misplace such a shell.", "The charge 0 is stable by only 0.08 eV, which is within this method's error, so it may not be stable at all. The level (+1/0) lies so near the valence-band top that the charge +1 may not be stable."]}, "run_times": ["HSE06 single point, with a search for lower states, in our DFT code, 2 runs (50 atoms): 304 to 631 s each on 8 vCPUs (AMD EPYC, Intel Xeon).", "HSE06 relaxation, with a search for lower states, in our DFT code, 8 runs (50 atoms): 362 to 2,020 s each on 8 vCPUs (AMD EPYC, Intel Xeon).", "HSE06 band edges of the host in our DFT code, 2 runs (5 atoms): 11 to 29 s each on 16 vCPUs (AMD EPYC, Intel Xeon).", "HSE06 relaxation of the host's own cell in our DFT code (5 atoms): 45 s on 8 vCPUs (Intel Xeon).", "DD-RSH-CAM single point, with a search for lower states, in our DFT code, 2 runs (50 atoms): 217 to 331 s each on 8 vCPUs (AMD EPYC).", "DD-RSH-CAM relaxation, with a search for lower states, in our DFT code, 8 runs (50 atoms): 327 to 2,796 s each on 8 vCPUs (AMD EPYC, Intel Xeon).", "DD-RSH-CAM band edges of the host in our DFT code, 2 runs (5 atoms): 11 to 12 s each on 16 vCPUs (AMD EPYC).", "DD-RSH-CAM relaxation of the host's own cell in our DFT code (5 atoms): 32 s on 8 vCPUs (AMD EPYC).", "HSE06 single point of a reference in our DFT code, 2 runs (1 to 2 atoms): 12 to 48 s each on 8 vCPUs (AMD EPYC, Intel Xeon).", "r²SCAN+rVV10 single point, with a search for lower states, in our DFT code, 4 runs (50 atoms): 58 to 154 s each on 8 vCPUs (AMD EPYC, Intel Xeon).", "r²SCAN+rVV10 single point of a reference in our DFT code, 2 runs (1 to 2 atoms): 4 to 14 s each on 8 vCPUs (AMD EPYC, Intel Xeon).", "G₀W₀ of the host in our DFT code (5 atoms): 35 s on 16 vCPUs (AMD EPYC).", "G₀W₀ of a doped supercell in our DFT code, 2 runs (50 atoms): 171 to 556 s each on 16 vCPUs (Intel Xeon)."]}